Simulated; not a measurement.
{"material": "amorphous Ca₀.₇Si₀.₃O₁.₃ on 4H-SiC", "family": "amorphous insulators on GaN and silicon carbide", "design": {"channel": "4H-SiC", "host": "Ca", "guest": "Si", "share": 0.3, "nitrogen": 0}, "what": "one periodic stack of amorphous Ca₀.₇Si₀.₃O₁.₃ and 4H-SiC(0001), with two interfaces", "formula": "Ca32C120H24O72Si134", "method": "Quenched from the melt with the learned potential PET-MAD, and partly relaxed in r²SCAN with the channel's inner planes held. The barriers use this stack's line-up, HSE06 edges for the channel, and dielectric-dependent PBE0 edges for the vibrating glass. The channel is two mirrored halves, whose backs are capped with hydrogen and face each other across a gap.", "check_against_measurements": {"summary": "Barriers for holes were compared with 18 photoemission values from three groups, mostly of simple oxides on GaN. A change of insulator within one group's values was 0.63 eV off, against 1.03 eV for predicting no change, but among the metal oxides alone it was hardly better than predicting no change. Barriers for electrons failed the same check (1.6 eV off, no better than no change), and oxynitrides, the interface's own dipole and the other properties are unchecked.", "properties": {"barrier for holes": {"bar": "missed, with an error in a change of 0.63 eV, where 0.5 was allowed and predicting no change gives 1.03", "least_change_taken_as_resolved": "0.65 eV"}}, "failed": {"barrier for electrons": "an error in a change of 1.63 eV, against a bar of 0.50 and 1.60 for predicting no change"}}, "known_limit": "Against 12 measured cases on GaN and SiC, ten of this method's conduction edges were within about 0.8 eV, as often high as low. MgO's was about 3 eV too low, and that of an oxide of Al and Ti 1.5 eV too high. So a change in the barrier for electrons between insulators was no better than predicting none.", "caveats": ["By our own rule, a cell is partly crystallised if its cations' strongest Bragg peak is over half a perfect crystal's. Glassy ones have 0.15 to 0.4 of it, and some lie between.", "The hybrid's gaps of these glasses can miss those of real films by about 2 eV either way. Silica's is 9.9 eV against a measured 8.9 (Afanas'ev and Stesmans, 2000), and MgO's barriers on GaN are 2.3 eV for holes and 0.1 for electrons, against a measured 1.2 and 2.8 (Supardan and colleagues, 2019)."], "quench_ps": 13.8, "partly_crystallised": false, "strongest_bragg_peak_of_the_cations": 0.289, "barriers_ev": {"electrons": 1.277, "holes": 1.923}, "r2scan_gap_at_one_k_point_ev": 1.881, "largest_force_left_ev_angstrom": 0.071, "structure_from_learned_potential": {"lattice_angstrom": [[9.228, 5.328, 0.0], [-9.228, 5.328, 0.0], [0.0, 0.0, 48.846]], "sites_fractional": [["Si", 0.0033, 0.5042, 0.5623], ["Si", 0.1735, 0.835, 0.5618], ["Si", 0.9985, 0.9994, 0.5614], ["Si", 0.1745, 0.3416, 0.5633], ["Si", 0.3353, 0.6641, 0.5602], ["Si", 0.3381, 0.1679, 0.5613], ["Si", 0.4999, 0.5066, 0.5608], ["Si", 0.6689, 0.8367, 0.5599], ["Si", 0.5029, 0.0025, 0.5593], ["Si", 0.6695, 0.3361, 0.5602], ["Si", 0.8321, 0.6658, 0.5625], ["Si", 0.8378, 0.1686, 0.5589], ["C", 0.1695, 0.6677, 0.5481], ["C", 0.3367, 0.0031, 0.5476], ["C", 0.1693, 0.1692, 0.5508], ["C", 0.334, 0.4992, 0.547], ["C", 0.5013, 0.8352, 0.5481], ["C", 0.5021, 0.3374, 0.5487], ["C", 0.6681, 0.6694, 0.5483], ["C", 0.8357, 0.0014, 0.5467], ["C", 0.6701, 0.1696, 0.5476], ["C", 0.8349, 0.5013, 0.5485], ["C", 0.0023, 0.8338, 0.5496], ["C", 0.0057, 0.3369, 0.5491], ["Si", 0.1668, 0.6666, 0.5097], ["Si", 0.3334, 0.0003, 0.5092], ["Si", 0.1672, 0.1674, 0.5103], ["Si", 0.3328, 0.4993, 0.5091], ["Si", 0.4999, 0.8335, 0.5092], ["Si", 0.5002, 0.3342, 0.5096], ["Si", 0.667, 0.667, 0.5096], ["Si", 0.8338, 0.9998, 0.5088], ["Si", 0.6672, 0.1674, 0.5089], ["Si", 0.8337, 0.5003, 0.5097], ["Si", 0.0001, 0.8331, 0.5102], ["Si", 0.0019, 0.3346, 0.5099], ["C", 0.1667, 0.5, 0.4967], ["C", 0.3333, 0.8333, 0.4967], ["C", 0.1667, 1.0, 0.4967], ["C", 0.3333, 0.3333, 0.4967], ["C", 0.5, 0.6667, 0.4967], ["C", 0.5, 0.1667, 0.4967], ["C", 0.6667, 0.5, 0.4967], ["C", 0.8333, 0.8333, 0.4967], ["C", 0.6667, 1.0, 0.4967], ["C", 0.8333, 0.3333, 0.4967], ["C", 0.0, 0.6667, 0.4967], ["C", 0.0, 0.1667, 0.4967], ["Si", 0.1667, 0.5, 0.4579], ["Si", 0.3333, 0.8333, 0.4579], ["Si", 0.1667, 1.0, 0.4579], ["Si", 0.3333, 0.3333, 0.4579], ["Si", 0.5, 0.6667, 0.4579], ["Si", 0.5, 0.1667, 0.4579], ["Si", 0.6667, 0.5, 0.4579], ["Si", 0.8333, 0.8333, 0.4579], ["Si", 0.6667, 1.0, 0.4579], ["Si", 0.8333, 0.3333, 0.4579], ["Si", 0.0, 0.6667, 0.4579], ["Si", 0.0, 0.1667, 0.4579], ["C", 0.1667, 0.6667, 0.445], ["C", 0.3333, 0.0, 0.445], ["C", 0.1667, 0.1667, 0.445], ["C", 0.3333, 0.5, 0.445], ["C", 0.5, 0.8333, 0.445], ["C", 0.5, 0.3333, 0.445], ["C", 0.6667, 0.6667, 0.445], ["C", 0.8333, 0.0, 0.445], ["C", 0.6667, 0.1667, 0.445], ["C", 0.8333, 0.5, 0.445], ["C", 0.0, 0.8333, 0.445], ["C", 0.0, 0.3333, 0.445], ["Si", 0.1667, 0.6667, 0.4064], ["Si", 0.3333, 0.0, 0.4064], ["Si", 0.1667, 0.1667, 0.4064], ["Si", 0.3333, 0.5, 0.4064], ["Si", 0.5, 0.8333, 0.4064], ["Si", 0.5, 0.3333, 0.4064], ["Si", 0.6667, 0.6667, 0.4064], ["Si", 0.8333, 0.0, 0.4064], ["Si", 0.6667, 0.1667, 0.4064], ["Si", 0.8333, 0.5, 0.4064], ["Si", 0.0, 0.8333, 0.4064], ["Si", 0.0, 0.3333, 0.4064], ["C", 1.0, 0.5, 0.3936], ["C", 0.1667, 0.8333, 0.3936], ["C", 0.0, 0.0, 0.3936], ["C", 0.1667, 0.3333, 0.3936], ["C", 0.3333, 0.6667, 0.3936], ["C", 0.3333, 0.1667, 0.3936], ["C", 0.5, 0.5, 0.3936], ["C", 0.6667, 0.8333, 0.3936], ["C", 0.5, 1.0, 0.3936], ["C", 0.6667, 0.3333, 0.3936], ["C", 0.8333, 0.6667, 0.3936], ["C", 0.8333, 0.1667, 0.3936], ["Si", 1.0, 0.5, 0.3548], ["Si", 0.1667, 0.8333, 0.3548], ["Si", 0.0, 0.0, 0.3548], ["Si", 0.1667, 0.3333, 0.3548], ["Si", 0.3333, 0.6667, 0.3548], ["Si", 0.3333, 0.1667, 0.3548], ["Si", 0.5, 0.5, 0.3548], ["Si", 0.6667, 0.8333, 0.3548], ["Si", 0.5, 1.0, 0.3548], ["Si", 0.6667, 0.3333, 0.3548], ["Si", 0.8333, 0.6667, 0.3548], ["Si", 0.8333, 0.1667, 0.3548], ["C", 0.1667, 0.6667, 0.3419], ["C", 0.3333, 0.0, 0.3419], ["C", 0.1667, 0.1667, 0.3419], ["C", 0.3333, 0.5, 0.3419], ["C", 0.5, 0.8333, 0.3419], ["C", 0.5, 0.3333, 0.3419], ["C", 0.6667, 0.6667, 0.3419], ["C", 0.8333, 0.0, 0.3419], ["C", 0.6667, 0.1667, 0.3419], ["C", 0.8333, 0.5, 0.3419], ["C", 0.0, 0.8333, 0.3419], ["C", 0.0, 0.3333, 0.3419], ["H", 0.1667, 0.6667, 0.32], ["H", 0.3333, 0.0, 0.32], ["H", 0.1667, 0.1667, 0.32], ["H", 0.3333, 0.5, 0.32], ["H", 0.5, 0.8333, 0.32], ["H", 0.5, 0.3333, 0.32], ["H", 0.6667, 0.6667, 0.32], ["H", 0.8333, 0.0, 0.32], ["H", 0.6667, 0.1667, 0.32], ["H", 0.8333, 0.5, 0.32], ["H", 0.0, 0.8333, 0.32], ["H", 0.0, 0.3333, 0.32], ["Si", 0.0024, 0.5005, 0.9971], ["Si", 0.1618, 0.8347, 0.9978], ["Si", 0.998, 0.0083, 0.999], ["Si", 0.1685, 0.3343, 0.0094], ["Si", 0.333, 0.666, 0.9981], ["Si", 0.3355, 0.1679, 0.0005], ["Si", 0.501, 0.4998, 0.002], ["Si", 0.6638, 0.8337, 0.9992], ["Si", 0.4957, 0.9966, 0.9976], ["Si", 0.6654, 0.3323, 0.0018], ["Si", 0.831, 0.6659, 0.9967], ["Si", 0.8258, 0.1623, 0.9993], ["C", 0.1654, 0.6672, 0.0113], ["C", 0.3306, 0.9997, 0.0119], ["C", 0.1693, 0.167, 0.0137], ["C", 0.3353, 0.502, 0.0136], ["C", 0.4971, 0.8322, 0.0125], ["C", 0.4993, 0.3332, 0.0144], ["C", 0.6668, 0.6666, 0.0123], ["C", 0.8306, 0.0005, 0.013], ["C", 0.6626, 0.1646, 0.0128], ["C", 0.8355, 0.5011, 0.0115], ["C", 0.9954, 0.8356, 0.011], ["C", 0.999, 0.3322, 0.0122], ["Si", 0.1664, 0.6676, 0.0504], ["Si", 0.3331, 0.9994, 0.0509], ["Si", 0.1671, 0.1653, 0.0527], ["Si", 0.3348, 0.5019, 0.0527], ["Si", 0.4992, 0.8337, 0.0509], ["Si", 0.5002, 0.333, 0.0524], ["Si", 0.6678, 0.6672, 0.0512], ["Si", 0.8321, 0.9994, 0.0513], ["Si", 0.6653, 0.1652, 0.0513], ["Si", 0.8346, 0.5014, 0.0508], ["Si", 0.9984, 0.833, 0.0504], ["Si", 0.9988, 0.3333, 0.052], ["C", 0.1667, 0.5, 0.0643], ["C", 0.3333, 0.8333, 0.0643], ["C", 0.1667, 1.0, 0.0643], ["C", 0.3333, 0.3333, 0.0643], ["C", 0.5, 0.6667, 0.0643], ["C", 0.5, 0.1667, 0.0643], ["C", 0.6667, 0.5, 0.0643], ["C", 0.8333, 0.8333, 0.0643], ["C", 0.6667, 1.0, 0.0643], ["C", 0.8333, 0.3333, 0.0643], ["C", 0.0, 0.6667, 0.0643], ["C", 0.0, 0.1667, 0.0643], ["Si", 0.1667, 0.5, 0.1031], ["Si", 0.3333, 0.8333, 0.1031], ["Si", 0.1667, 1.0, 0.1031], ["Si", 0.3333, 0.3333, 0.1031], ["Si", 0.5, 0.6667, 0.1031], ["Si", 0.5, 0.1667, 0.1031], ["Si", 0.6667, 0.5, 0.1031], ["Si", 0.8333, 0.8333, 0.1031], ["Si", 0.6667, 1.0, 0.1031], ["Si", 0.8333, 0.3333, 0.1031], ["Si", 0.0, 0.6667, 0.1031], ["Si", 0.0, 0.1667, 0.1031], ["C", 0.1667, 0.6667, 0.116], ["C", 0.3333, 0.0, 0.116], ["C", 0.1667, 0.1667, 0.116], ["C", 0.3333, 0.5, 0.116], ["C", 0.5, 0.8333, 0.116], ["C", 0.5, 0.3333, 0.116], ["C", 0.6667, 0.6667, 0.116], ["C", 0.8333, 0.0, 0.116], ["C", 0.6667, 0.1667, 0.116], ["C", 0.8333, 0.5, 0.116], ["C", 0.0, 0.8333, 0.116], ["C", 0.0, 0.3333, 0.116], ["Si", 0.1667, 0.6667, 0.1547], ["Si", 0.3333, 0.0, 0.1547], ["Si", 0.1667, 0.1667, 0.1547], ["Si", 0.3333, 0.5, 0.1547], ["Si", 0.5, 0.8333, 0.1547], ["Si", 0.5, 0.3333, 0.1547], ["Si", 0.6667, 0.6667, 0.1547], ["Si", 0.8333, 0.0, 0.1547], ["Si", 0.6667, 0.1667, 0.1547], ["Si", 0.8333, 0.5, 0.1547], ["Si", 0.0, 0.8333, 0.1547], ["Si", 0.0, 0.3333, 0.1547], ["C", 1.0, 0.5, 0.1674], ["C", 0.1667, 0.8333, 0.1674], ["C", 0.0, 0.0, 0.1674], ["C", 0.1667, 0.3333, 0.1674], ["C", 0.3333, 0.6667, 0.1674], ["C", 0.3333, 0.1667, 0.1674], ["C", 0.5, 0.5, 0.1674], ["C", 0.6667, 0.8333, 0.1674], ["C", 0.5, 1.0, 0.1674], ["C", 0.6667, 0.3333, 0.1674], ["C", 0.8333, 0.6667, 0.1674], ["C", 0.8333, 0.1667, 0.1674], ["Si", 1.0, 0.5, 0.2062], ["Si", 0.1667, 0.8333, 0.2062], ["Si", 0.0, 0.0, 0.2062], ["Si", 0.1667, 0.3333, 0.2062], ["Si", 0.3333, 0.6667, 0.2062], ["Si", 0.3333, 0.1667, 0.2062], ["Si", 0.5, 0.5, 0.2062], ["Si", 0.6667, 0.8333, 0.2062], ["Si", 0.5, 1.0, 0.2062], ["Si", 0.6667, 0.3333, 0.2062], ["Si", 0.8333, 0.6667, 0.2062], ["Si", 0.8333, 0.1667, 0.2062], ["C", 0.1667, 0.6667, 0.2191], ["C", 0.3333, 0.0, 0.2191], ["C", 0.1667, 0.1667, 0.2191], ["C", 0.3333, 0.5, 0.2191], ["C", 0.5, 0.8333, 0.2191], ["C", 0.5, 0.3333, 0.2191], ["C", 0.6667, 0.6667, 0.2191], ["C", 0.8333, 0.0, 0.2191], ["C", 0.6667, 0.1667, 0.2191], ["C", 0.8333, 0.5, 0.2191], ["C", 0.0, 0.8333, 0.2191], ["C", 0.0, 0.3333, 0.2191], ["H", 0.1667, 0.6667, 0.241], ["H", 0.3333, 0.0, 0.241], ["H", 0.1667, 0.1667, 0.241], ["H", 0.3333, 0.5, 0.241], ["H", 0.5, 0.8333, 0.241], ["H", 0.5, 0.3333, 0.241], ["H", 0.6667, 0.6667, 0.241], ["H", 0.8333, 0.0, 0.241], ["H", 0.6667, 0.1667, 0.241], ["H", 0.8333, 0.5, 0.241], ["H", 0.0, 0.8333, 0.241], ["H", 0.0, 0.3333, 0.241], ["O", 0.9411, 0.2932, 0.797], ["Ca", 0.3537, 0.8125, 0.6233], ["Ca", 0.7438, 0.1235, 0.8214], ["Si", 0.3293, 0.6695, 0.7486], ["Ca", 0.0135, 0.6968, 0.6221], ["O", 0.5088, 0.0215, 0.5937], ["O", 0.6788, 0.4251, 0.7758], ["O", 0.52, 0.0058, 0.8074], ["Si", 0.025, 0.1984, 0.7979], ["O", 0.7058, 0.023, 0.6947], ["O", 0.1969, 0.3666, 0.5977], ["Ca", 0.0866, 0.7164, 0.7401], ["O", 0.0449, 0.9386, 0.8554], ["O", 0.1466, 0.0327, 0.9046], ["Si", 0.6012, 0.355, 0.7458], ["Ca", 0.7946, 0.8788, 0.672], ["Ca", 0.925, 0.8391, 0.8159], ["O", 0.3081, 0.5873, 0.6398], ["O", 0.8248, 0.1698, 0.9666], ["Si", 0.8447, 0.2608, 0.8916], ["O", 0.9691, 0.2047, 0.7126], ["O", 0.9082, 0.434, 0.8876], ["O", 0.9597, 0.2287, 0.9085], ["O", 0.323, 0.0372, 0.8643], ["O", 0.8145, 0.0222, 0.6379], ["Ca", 0.9967, 0.6056, 0.8564], ["O", 0.9047, 0.0368, 0.8088], ["O", 0.332, 0.6438, 0.9657], ["O", 0.1663, 0.2885, 0.8175], ["O", 0.7664, 0.077, 0.7491], ["O", 0.4347, 0.1994, 0.7488], ["Si", 0.8175, 0.0511, 0.7197], ["O", 0.3997, 0.4096, 0.638], ["Ca", 0.2953, 0.3375, 0.7462], ["O", 0.8614, 0.7165, 0.7684], ["O", 0.8764, 0.7203, 0.6578], ["O", 0.5334, 0.3651, 0.9235], ["O", 0.8654, 0.5986, 0.8164], ["Si", 0.5004, 0.3396, 0.9551], ["Si", 0.8554, 0.5717, 0.6733], ["Ca", 0.2393, 0.1319, 0.8284], ["O", 0.4591, 0.9114, 0.9068], ["Si", 0.5085, 0.1632, 0.6072], ["Ca", 0.9301, 0.0334, 0.8843], ["Ca", 0.6426, 0.6734, 0.9368], ["O", 0.1908, 0.9709, 0.7276], ["O", 0.001, 0.506, 0.5951], ["O", 0.4545, 0.0041, 0.7184], ["Ca", 0.4769, 0.8223, 0.6983], ["O", 0.06, 0.3283, 0.6649], ["O", 0.8228, 0.6577, 0.9628], ["Si", 0.8425, 0.5675, 0.7836], ["Ca", 0.537, 0.9871, 0.7617], ["O", 0.6835, 0.861, 0.5934], ["O", 0.4899, 0.9894, 0.9648], ["O", 0.1427, 0.9641, 0.7971], ["Ca", 0.6733, 0.0012, 0.935], ["O", 0.0806, 0.0898, 0.6747], ["O", 0.363, 0.1656, 0.5954], ["O", 0.8381, 0.1527, 0.5927], ["O", 0.9555, 0.634, 0.7008], ["Ca", 0.6744, 0.7049, 0.7349], ["Si", 0.8256, 0.0024, 0.6067], ["Ca", 0.8204, 0.439, 0.935], ["Ca", 0.4708, 0.1305, 0.9061], ["O", 0.5032, 0.7661, 0.7439], ["O", 0.7042, 0.3127, 0.7292], ["O", 0.8016, 0.1548, 0.8651], ["O", 0.3898, 0.1765, 0.6931], ["O", 0.6637, 0.8335, 0.9665], ["O", 0.7987, 0.8645, 0.9136], ["Si", 0.0908, 0.238, 0.6875], ["Ca", 0.6247, 0.2067, 0.6863], ["O", 0.9673, 0.5387, 0.7707], ["O", 0.9716, 0.0004, 0.595], ["O", 0.2454, 0.3427, 0.7022], ["O", 0.2481, 0.6524, 0.719], ["O", 0.6412, 0.3332, 0.9681], ["Si", 0.1598, 0.9458, 0.8789], ["Ca", 0.6466, 0.4992, 0.6254], ["O", 0.8184, 0.6515, 0.5953], ["O", 0.8613, 0.9239, 0.7205], ["O", 0.7062, 0.2149, 0.9122], ["O", 0.5928, 0.7015, 0.6908], ["Ca", 0.9121, 0.3213, 0.7505], ["O", 0.9997, 0.4784, 0.9642], ["Ca", 0.283, 0.8697, 0.8063], ["O", 0.3496, 0.6502, 0.5928], ["Ca", 0.4777, 0.4665, 0.686], ["O", 0.1351, 0.7868, 0.8869], ["O", 0.9275, 0.5019, 0.6528], ["O", 0.0193, 0.0539, 0.9671], ["Ca", 0.0938, 0.8797, 0.6838], ["O", 0.5488, 0.4608, 0.7327], ["Ca", 0.9682, 0.3358, 0.6259], ["Ca", 0.3632, 0.8378, 0.8669], ["Si", 0.3622, 0.085, 0.7213], ["O", 0.4959, 0.4807, 0.9681], ["O", 0.1543, 0.8391, 0.9648], ["Ca", 0.0429, 0.2762, 0.9495], ["O", 0.2065, 0.6782, 0.8348], ["O", 0.194, 0.8399, 0.5944], ["O", 0.683, 0.4528, 0.6734], ["O", 0.5064, 0.1605, 0.6395], ["Ca", 0.3022, 0.7953, 0.94], ["Ca", 0.1488, 0.5695, 0.6752], ["Ca", 0.2943, 0.1765, 0.6486], ["O", 0.4889, 0.5181, 0.5943], ["Ca", 0.1544, 0.5111, 0.8026], ["O", 0.081, 0.1953, 0.767], ["Ca", 0.9976, 0.884, 0.9389], ["Ca", 0.0233, 0.9709, 0.7579], ["O", 0.6485, 0.3134, 0.5947], ["Si", 0.3454, 0.501, 0.6159], ["O", 0.2753, 0.5169, 0.7637], ["O", 0.2841, 0.767, 0.7677], ["O", 0.2105, 0.8022, 0.6574], ["O", 0.3538, 0.1967, 0.9665]]}, "structure_after_r2scan": {"lattice_angstrom": [[9.228, 5.328, 0.0], [-9.228, 5.328, 0.0], [0.0, 0.0, 48.846]], "sites_fractional": [["Si", 0.0019, 0.5018, 0.5624], ["Si", 0.1723, 0.8336, 0.562], ["Si", 0.9979, 0.9982, 0.5614], ["Si", 0.1731, 0.3396, 0.5631], ["Si", 0.3342, 0.6625, 0.5603], ["Si", 0.3368, 0.1663, 0.5613], ["Si", 0.4989, 0.505, 0.5608], ["Si", 0.668, 0.835, 0.5599], ["Si", 0.5017, 0.001, 0.5593], ["Si", 0.6683, 0.3344, 0.5603], ["Si", 0.8311, 0.6642, 0.5626], ["Si", 0.8363, 0.1668, 0.559], ["C", 0.1685, 0.6664, 0.5483], ["C", 0.3355, 0.0016, 0.5477], ["C", 0.1685, 0.1677, 0.5508], ["C", 0.3332, 0.4981, 0.547], ["C", 0.5004, 0.8339, 0.5482], ["C", 0.5011, 0.3361, 0.5488], ["C", 0.6674, 0.668, 0.5483], ["C", 0.8348, 0.0001, 0.5467], ["C", 0.6692, 0.1682, 0.5477], ["C", 0.834, 0.4997, 0.5486], ["C", 0.0014, 0.8327, 0.5497], ["C", 0.0042, 0.335, 0.5491], ["Si", 0.1666, 0.6663, 0.5099], ["Si", 0.3332, 0.9999, 0.5093], ["Si", 0.1671, 0.167, 0.5103], ["Si", 0.3326, 0.4991, 0.5092], ["Si", 0.4997, 0.8333, 0.5094], ["Si", 0.5001, 0.3341, 0.5097], ["Si", 0.6669, 0.6668, 0.5096], ["Si", 0.8337, 0.9996, 0.5089], ["Si", 0.6672, 0.1672, 0.5091], ["Si", 0.8335, 0.5, 0.5099], ["Si", 0.0, 0.8328, 0.5103], ["Si", 0.0017, 0.3343, 0.51], ["C", 0.1667, 0.5, 0.4967], ["C", 0.3333, 0.8333, 0.4967], ["C", 0.1667, 1.0, 0.4967], ["C", 0.3333, 0.3333, 0.4967], ["C", 0.5, 0.6667, 0.4967], ["C", 0.5, 0.1667, 0.4967], ["C", 0.6667, 0.5, 0.4967], ["C", 0.8333, 0.8333, 0.4967], ["C", 0.6667, 1.0, 0.4967], ["C", 0.8333, 0.3333, 0.4967], ["C", 0.0, 0.6667, 0.4967], ["C", 0.0, 0.1667, 0.4967], ["Si", 0.1667, 0.5, 0.4579], ["Si", 0.3333, 0.8333, 0.4579], ["Si", 0.1667, 1.0, 0.4579], ["Si", 0.3333, 0.3333, 0.4579], ["Si", 0.5, 0.6667, 0.4579], ["Si", 0.5, 0.1667, 0.4579], ["Si", 0.6667, 0.5, 0.4579], ["Si", 0.8333, 0.8333, 0.4579], ["Si", 0.6667, 1.0, 0.4579], ["Si", 0.8333, 0.3333, 0.4579], ["Si", 0.0, 0.6667, 0.4579], ["Si", 0.0, 0.1667, 0.4579], ["C", 0.1667, 0.6667, 0.445], ["C", 0.3333, 0.0, 0.445], ["C", 0.1667, 0.1667, 0.445], ["C", 0.3333, 0.5, 0.445], ["C", 0.5, 0.8333, 0.445], ["C", 0.5, 0.3333, 0.445], ["C", 0.6667, 0.6667, 0.445], ["C", 0.8333, 0.0, 0.445], ["C", 0.6667, 0.1667, 0.445], ["C", 0.8333, 0.5, 0.445], ["C", 0.0, 0.8333, 0.445], ["C", 0.0, 0.3333, 0.445], ["Si", 0.1667, 0.6667, 0.4064], ["Si", 0.3333, 0.0, 0.4064], ["Si", 0.1667, 0.1667, 0.4064], ["Si", 0.3333, 0.5, 0.4064], ["Si", 0.5, 0.8333, 0.4064], ["Si", 0.5, 0.3333, 0.4064], ["Si", 0.6667, 0.6667, 0.4064], ["Si", 0.8333, 0.0, 0.4064], ["Si", 0.6667, 0.1667, 0.4064], ["Si", 0.8333, 0.5, 0.4064], ["Si", 0.0, 0.8333, 0.4064], ["Si", 0.0, 0.3333, 0.4064], ["C", 1.0, 0.5, 0.3936], ["C", 0.1667, 0.8333, 0.3936], ["C", 0.0, 0.0, 0.3936], ["C", 0.1667, 0.3333, 0.3936], ["C", 0.3333, 0.6667, 0.3936], ["C", 0.3333, 0.1667, 0.3936], ["C", 0.5, 0.5, 0.3936], ["C", 0.6667, 0.8333, 0.3936], ["C", 0.5, 1.0, 0.3936], ["C", 0.6667, 0.3333, 0.3936], ["C", 0.8333, 0.6667, 0.3936], ["C", 0.8333, 0.1667, 0.3936], ["Si", 1.0, 0.5, 0.3548], ["Si", 0.1667, 0.8333, 0.3548], ["Si", 0.0, 0.0, 0.3548], ["Si", 0.1667, 0.3333, 0.3548], ["Si", 0.3333, 0.6667, 0.3548], ["Si", 0.3333, 0.1667, 0.3548], ["Si", 0.5, 0.5, 0.3548], ["Si", 0.6667, 0.8333, 0.3548], ["Si", 0.5, 1.0, 0.3548], ["Si", 0.6667, 0.3333, 0.3548], ["Si", 0.8333, 0.6667, 0.3548], ["Si", 0.8333, 0.1667, 0.3548], ["C", 0.1667, 0.6667, 0.3419], ["C", 0.3333, 0.0, 0.3419], ["C", 0.1667, 0.1667, 0.3419], ["C", 0.3333, 0.5, 0.3419], ["C", 0.5, 0.8333, 0.3419], ["C", 0.5, 0.3333, 0.3419], ["C", 0.6667, 0.6667, 0.3419], ["C", 0.8333, 0.0, 0.3419], ["C", 0.6667, 0.1667, 0.3419], ["C", 0.8333, 0.5, 0.3419], ["C", 0.0, 0.8333, 0.3419], ["C", 0.0, 0.3333, 0.3419], ["H", 0.1667, 0.6667, 0.32], ["H", 0.3333, 0.0, 0.32], ["H", 0.1667, 0.1667, 0.32], ["H", 0.3333, 0.5, 0.32], ["H", 0.5, 0.8333, 0.32], ["H", 0.5, 0.3333, 0.32], ["H", 0.6667, 0.6667, 0.32], ["H", 0.8333, 0.0, 0.32], ["H", 0.6667, 0.1667, 0.32], ["H", 0.8333, 0.5, 0.32], ["H", 0.0, 0.8333, 0.32], ["H", 0.0, 0.3333, 0.32], ["Si", 0.0014, 0.4993, 0.9973], ["Si", 0.1614, 0.834, 0.998], ["Si", 0.997, 0.007, 0.9992], ["Si", 0.1676, 0.3334, 0.0094], ["Si", 0.3322, 0.6652, 0.9982], ["Si", 0.3345, 0.1668, 0.0008], ["Si", 0.4997, 0.4982, 0.002], ["Si", 0.663, 0.833, 0.9993], ["Si", 0.4952, 0.9957, 0.9981], ["Si", 0.6641, 0.3314, 0.0018], ["Si", 0.8304, 0.6651, 0.9969], ["Si", 0.8247, 0.1612, 0.9996], ["C", 0.1648, 0.6666, 0.0113], ["C", 0.3301, 0.9989, 0.012], ["C", 0.1682, 0.1664, 0.0137], ["C", 0.3343, 0.501, 0.0136], ["C", 0.4967, 0.8314, 0.0126], ["C", 0.4986, 0.3324, 0.0145], ["C", 0.6656, 0.6657, 0.0122], ["C", 0.8298, 0.9995, 0.0131], ["C", 0.6618, 0.1642, 0.0128], ["C", 0.8342, 0.4999, 0.0114], ["C", 0.9952, 0.8348, 0.0111], ["C", 0.998, 0.3312, 0.0124], ["Si", 0.1663, 0.6675, 0.0504], ["Si", 0.3331, 0.9993, 0.0508], ["Si", 0.1669, 0.1653, 0.0527], ["Si", 0.3345, 0.5015, 0.0527], ["Si", 0.499, 0.8335, 0.0509], ["Si", 0.5002, 0.3329, 0.0523], ["Si", 0.6675, 0.6669, 0.051], ["Si", 0.8318, 0.9989, 0.0512], ["Si", 0.6651, 0.165, 0.0513], ["Si", 0.8344, 0.5012, 0.0507], ["Si", 0.9981, 0.8329, 0.0503], ["Si", 0.9987, 0.333, 0.0521], ["C", 0.1667, 0.5, 0.0643], ["C", 0.3333, 0.8333, 0.0643], ["C", 0.1667, 1.0, 0.0643], ["C", 0.3333, 0.3333, 0.0643], ["C", 0.5, 0.6667, 0.0643], ["C", 0.5, 0.1667, 0.0643], ["C", 0.6667, 0.5, 0.0643], ["C", 0.8333, 0.8333, 0.0643], ["C", 0.6667, 1.0, 0.0643], ["C", 0.8333, 0.3333, 0.0643], ["C", 0.0, 0.6667, 0.0643], ["C", 0.0, 0.1667, 0.0643], ["Si", 0.1667, 0.5, 0.1031], ["Si", 0.3333, 0.8333, 0.1031], ["Si", 0.1667, 1.0, 0.1031], ["Si", 0.3333, 0.3333, 0.1031], ["Si", 0.5, 0.6667, 0.1031], ["Si", 0.5, 0.1667, 0.1031], ["Si", 0.6667, 0.5, 0.1031], ["Si", 0.8333, 0.8333, 0.1031], ["Si", 0.6667, 1.0, 0.1031], ["Si", 0.8333, 0.3333, 0.1031], ["Si", 0.0, 0.6667, 0.1031], ["Si", 0.0, 0.1667, 0.1031], ["C", 0.1667, 0.6667, 0.116], ["C", 0.3333, 0.0, 0.116], ["C", 0.1667, 0.1667, 0.116], ["C", 0.3333, 0.5, 0.116], ["C", 0.5, 0.8333, 0.116], ["C", 0.5, 0.3333, 0.116], ["C", 0.6667, 0.6667, 0.116], ["C", 0.8333, 0.0, 0.116], ["C", 0.6667, 0.1667, 0.116], ["C", 0.8333, 0.5, 0.116], ["C", 0.0, 0.8333, 0.116], ["C", 0.0, 0.3333, 0.116], ["Si", 0.1667, 0.6667, 0.1547], ["Si", 0.3333, 0.0, 0.1547], ["Si", 0.1667, 0.1667, 0.1547], ["Si", 0.3333, 0.5, 0.1547], ["Si", 0.5, 0.8333, 0.1547], ["Si", 0.5, 0.3333, 0.1547], ["Si", 0.6667, 0.6667, 0.1547], ["Si", 0.8333, 0.0, 0.1547], ["Si", 0.6667, 0.1667, 0.1547], ["Si", 0.8333, 0.5, 0.1547], ["Si", 0.0, 0.8333, 0.1547], ["Si", 0.0, 0.3333, 0.1547], ["C", 1.0, 0.5, 0.1674], ["C", 0.1667, 0.8333, 0.1674], ["C", 0.0, 0.0, 0.1674], ["C", 0.1667, 0.3333, 0.1674], ["C", 0.3333, 0.6667, 0.1674], ["C", 0.3333, 0.1667, 0.1674], ["C", 0.5, 0.5, 0.1674], ["C", 0.6667, 0.8333, 0.1674], ["C", 0.5, 1.0, 0.1674], ["C", 0.6667, 0.3333, 0.1674], ["C", 0.8333, 0.6667, 0.1674], ["C", 0.8333, 0.1667, 0.1674], ["Si", 1.0, 0.5, 0.2062], ["Si", 0.1667, 0.8333, 0.2062], ["Si", 0.0, 0.0, 0.2062], ["Si", 0.1667, 0.3333, 0.2062], ["Si", 0.3333, 0.6667, 0.2062], ["Si", 0.3333, 0.1667, 0.2062], ["Si", 0.5, 0.5, 0.2062], ["Si", 0.6667, 0.8333, 0.2062], ["Si", 0.5, 1.0, 0.2062], ["Si", 0.6667, 0.3333, 0.2062], ["Si", 0.8333, 0.6667, 0.2062], ["Si", 0.8333, 0.1667, 0.2062], ["C", 0.1667, 0.6667, 0.2191], ["C", 0.3333, 0.0, 0.2191], ["C", 0.1667, 0.1667, 0.2191], ["C", 0.3333, 0.5, 0.2191], ["C", 0.5, 0.8333, 0.2191], ["C", 0.5, 0.3333, 0.2191], ["C", 0.6667, 0.6667, 0.2191], ["C", 0.8333, 0.0, 0.2191], ["C", 0.6667, 0.1667, 0.2191], ["C", 0.8333, 0.5, 0.2191], ["C", 0.0, 0.8333, 0.2191], ["C", 0.0, 0.3333, 0.2191], ["H", 0.1667, 0.6667, 0.241], ["H", 0.3333, 0.0, 0.241], ["H", 0.1667, 0.1667, 0.241], ["H", 0.3333, 0.5, 0.241], ["H", 0.5, 0.8333, 0.241], ["H", 0.5, 0.3333, 0.241], ["H", 0.6667, 0.6667, 0.241], ["H", 0.8333, 0.0, 0.241], ["H", 0.6667, 0.1667, 0.241], ["H", 0.8333, 0.5, 0.241], ["H", 0.0, 0.8333, 0.241], ["H", 0.0, 0.3333, 0.241], ["O", 0.9298, 0.2803, 0.7967], ["Ca", 0.3516, 0.809, 0.6231], ["Ca", 0.7346, 0.1112, 0.8219], ["Si", 0.3218, 0.6556, 0.7486], ["Ca", 0.0103, 0.6874, 0.6216], ["O", 0.5067, 0.0192, 0.5937], ["O", 0.6728, 0.4128, 0.7754], ["O", 0.5131, 0.9883, 0.8073], ["Si", 0.0146, 0.1869, 0.7979], ["O", 0.6989, 0.0111, 0.694], ["O", 0.1947, 0.3629, 0.5975], ["Ca", 0.0807, 0.7043, 0.7398], ["O", 0.0335, 0.9201, 0.8555], ["O", 0.1406, 0.0268, 0.904], ["Si", 0.595, 0.3436, 0.7454], ["Ca", 0.7891, 0.8687, 0.6712], ["Ca", 0.9134, 0.8265, 0.8152], ["O", 0.3086, 0.5844, 0.64], ["O", 0.8238, 0.1688, 0.9668], ["Si", 0.8418, 0.2563, 0.892], ["O", 0.962, 0.1946, 0.7118], ["O", 0.907, 0.4298, 0.8882], ["O", 0.9543, 0.2211, 0.909], ["O", 0.3135, 0.0248, 0.8637], ["O", 0.8153, 0.0191, 0.6379], ["Ca", 0.9873, 0.6005, 0.8568], ["O", 0.8954, 0.0259, 0.8093], ["O", 0.3316, 0.6429, 0.9659], ["O", 0.1551, 0.277, 0.8177], ["O", 0.7596, 0.0655, 0.7483], ["O", 0.4301, 0.1877, 0.7486], ["Si", 0.8113, 0.0404, 0.7189], ["O", 0.3959, 0.4048, 0.6379], ["Ca", 0.2877, 0.3253, 0.7465], ["O", 0.8534, 0.7047, 0.7683], ["O", 0.8706, 0.7097, 0.6572], ["O", 0.5257, 0.3569, 0.9231], ["O", 0.8541, 0.5862, 0.8162], ["Si", 0.4968, 0.3348, 0.955], ["Si", 0.85, 0.5622, 0.6732], ["Ca", 0.2231, 0.1183, 0.8288], ["O", 0.4573, 0.9097, 0.9064], ["Si", 0.5066, 0.1606, 0.6072], ["Ca", 0.9249, 0.0259, 0.8842], ["Ca", 0.6422, 0.6713, 0.9376], ["O", 0.1857, 0.9595, 0.7276], ["O", 0.9989, 0.5007, 0.5952], ["O", 0.4484, 0.9908, 0.7185], ["Ca", 0.4712, 0.8092, 0.6981], ["O", 0.0602, 0.3216, 0.6645], ["O", 0.8222, 0.6575, 0.9632], ["Si", 0.8347, 0.5557, 0.7834], ["Ca", 0.531, 0.9711, 0.7616], ["O", 0.6828, 0.858, 0.5935], ["O", 0.4893, 0.9881, 0.9652], ["O", 0.1321, 0.9525, 0.7972], ["Ca", 0.6706, 0.0002, 0.9358], ["O", 0.0767, 0.0811, 0.6745], ["O", 0.3616, 0.1635, 0.5955], ["O", 0.8357, 0.1492, 0.5928], ["O", 0.9485, 0.6264, 0.7008], ["Ca", 0.6699, 0.6928, 0.7339], ["Si", 0.825, 0.9996, 0.6065], ["Ca", 0.8201, 0.4356, 0.9353], ["Ca", 0.4695, 0.1283, 0.9042], ["O", 0.4961, 0.7503, 0.7438], ["O", 0.6995, 0.3044, 0.7285], ["O", 0.7987, 0.1513, 0.8654], ["O", 0.3848, 0.1649, 0.693], ["O", 0.6631, 0.8329, 0.9666], ["O", 0.797, 0.8554, 0.9132], ["Si", 0.0866, 0.2291, 0.6872], ["Ca", 0.6192, 0.1966, 0.6854], ["O", 0.961, 0.528, 0.7708], ["O", 0.9712, 0.9989, 0.5951], ["O", 0.2394, 0.3311, 0.7026], ["O", 0.241, 0.6392, 0.719], ["O", 0.6392, 0.3318, 0.968], ["Si", 0.152, 0.9347, 0.879], ["Ca", 0.6449, 0.5006, 0.6252], ["O", 0.8173, 0.6491, 0.5954], ["O", 0.8555, 0.9134, 0.7199], ["O", 0.7034, 0.2117, 0.9125], ["O", 0.5881, 0.6897, 0.6903], ["Ca", 0.9042, 0.3092, 0.7502], ["O", 0.9988, 0.476, 0.9644], ["Ca", 0.2758, 0.8604, 0.806], ["O", 0.3474, 0.647, 0.5929], ["Ca", 0.4707, 0.4533, 0.6857], ["O", 0.1301, 0.7781, 0.8882], ["O", 0.9232, 0.4922, 0.653], ["O", 0.0176, 0.0508, 0.9672], ["Ca", 0.0901, 0.8718, 0.6834], ["O", 0.5408, 0.4491, 0.7327], ["Ca", 0.9629, 0.3284, 0.6259], ["Ca", 0.3535, 0.8252, 0.8673], ["Si", 0.3572, 0.073, 0.7211], ["O", 0.4938, 0.477, 0.9679], ["O", 0.1538, 0.8376, 0.965], ["Ca", 0.0405, 0.272, 0.9498], ["O", 0.1951, 0.6697, 0.835], ["O", 0.1909, 0.8369, 0.5948], ["O", 0.6778, 0.4432, 0.6733], ["O", 0.5018, 0.1548, 0.6395], ["Ca", 0.3044, 0.7977, 0.9406], ["Ca", 0.1465, 0.561, 0.6746], ["Ca", 0.2884, 0.1703, 0.6473], ["O", 0.4873, 0.5157, 0.5944], ["Ca", 0.1423, 0.501, 0.8026], ["O", 0.0713, 0.1825, 0.7671], ["Ca", 0.9969, 0.8805, 0.9391], ["Ca", 0.0167, 0.9601, 0.7572], ["O", 0.6464, 0.3112, 0.595], ["Si", 0.3431, 0.4973, 0.6156], ["O", 0.2653, 0.5034, 0.7641], ["O", 0.2779, 0.7545, 0.7676], ["O", 0.2059, 0.7929, 0.6574], ["O", 0.351, 0.1936, 0.9668]]}, "definitions": "The barrier for holes is the channel's valence edge less the insulator's, and that for electrons is the insulator's conduction edge less the channel's. By our own rule, the glass's valence edge passes over one filled level for every 20 anions, which in oxides usually puts it 0.2 to 0.7 eV under the highest, and with nitrogen can put it further. Its conduction edge passes over up to as many empty levels that are spread over fewer than ten atoms.", "run_times": ["r²SCAN and HSE06 on the channel's crystal (8 atoms): 8 s on 16 vCPUs (Intel Xeon).", "melt, quench and vibrations of the glass with PET-MAD, 6 runs (115 atoms): 1,193 to 2,113 s each on 4 vCPUs (Intel Xeon).", "r²SCAN relaxation of the glass in the DFT code, 6 runs (115 atoms): 186 to 749 s each on 16 vCPUs (AMD EPYC).", "levels of the glass in the DFT code, once with HSE06 and twice with dielectric-dependent PBE0, 6 runs (115 atoms): 310 to 515 s each on 16 vCPUs (AMD EPYC).", "melt and quench of the insulator on the channel with PET-MAD, 10 runs (286 atoms): 1,380 to 2,929 s each on 16 vCPUs (AMD EPYC).", "r²SCAN relaxation of the stack in the DFT code, 10 runs (382 atoms): 188 to 644 s each on 16 vCPUs (AMD EPYC, Intel Xeon)."]}